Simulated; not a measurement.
{"formula": "RuSb", "space_group": "Pnma", "property": "Mössbauer parameters", "of": {"nucleus": "121Sb"}, "method": {"name": "r²SCAN", "program": "dft", "known_error": "In our tests its isomer shifts missed 16 measured ones by 0.5 mm/s on average, and its quadrupole couplings missed 83 measured ones of various elements, three of them Sb's, by 10% in the median."}, "notes": ["The parameters are for atoms at rest. The coupling is eQVzz, for a tabulated quadrupole moment Q of −543 mb (Stone, IAEA, INDC(NDS)-0833, 2021).", "The isomer shift is against InSb, from the density at the nucleus by a straight line that is fitted to measured shifts. In our tests that line put InSb itself at +0.47 mm/s, and not at zero. How well it ranks similar crystals hasn't been tested.", "Spin–orbit coupling is left out, which can move the gradients at and beside Sb. In our tests it moved some heavy elements' by next to nothing, and Bi's in Bi₂Se₃ by over half.", "Where the asymmetry is near 1, the signs and Vzz's axis say little."], "structure": {"cell": {"a": 5.885, "b": 3.807, "c": 6.607}, "sites": [["Ru", "4c", 0.0049, 0.25, 0.2077], ["Sb", "4c", 0.2008, 0.25, 0.5818]], "relaxed_in": "r²SCAN", "starting_structure": "a measured one from the Crystallography Open Database"}, "values": {"sites": {"Sb": {"isomer_shift_mm_per_s": 1.8, "quadrupole_coupling_mm_per_s": 5.2, "Vzz_1e21_V_per_m2": -11.9, "asymmetry": 0.81, "Vzz_axis": "towards a neighbouring Ru"}}}, "ground_state": {"method": "r²SCAN", "program": "dft", "energy_above_hull_meV_per_atom": 65, "magnetic_order": "none"}, "notes_on_the_results": {"notes": ["By Löwdin's projections, Sb's valence shell holds 1.52 s and 3.20 p electrons, of which the p orbital along the axis of Vzz holds 1.13 electrons, and the two across it 1.04 each on average. These counts move charge from anions to cations, so they compare only between sites with like neighbours, and to about 0.03 electron. So small an imbalance says little about the gradient. In a few test crystals an s electron was worth about −19 mm/s of shift, and a p electron +1."]}, "run_times": {"this_property": ["r²SCAN single point with electric field gradients, 2 runs (8 atoms): 10 s (1,232 k-points) and 35 s (2,700 k-points) on 16 vCPUs (AMD EPYC).", "r²SCAN single point (8 atoms, 600 k-points): 19 s on 4 vCPUs (AMD EPYC).", "Together these used 13 vCPU-minutes."]}}